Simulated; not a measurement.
{"formula": "Zn2Mo3O8", "space_group": "P6_3mc", "property": "an insulator's quasiparticle gap, with spin–orbit coupling", "method": {"name": "G₀W₀ with spin–orbit coupling, starting from the crystal as relaxed in r²SCAN+U (U = 2.7 eV on Mo)", "program": "dft", "run_in": "G₀W₀ with spin–orbit coupling", "as_run": ["G₀W₀ from r²SCAN, by the DFT code, on the structure that r²SCAN+U relaxed in the DFT code, with the screening's full dependence on frequency and without phonons. Each band edge is then moved as spin–orbit coupling moves it in r²SCAN."], "by_quantity": ["band gap, least direct gap: G₀W₀ from r²SCAN, plus r²SCAN's shift by spin–orbit coupling"], "in_general": "One step of many-body perturbation theory corrects the band edges, usually r²SCAN's. With elements beyond Ni, each then moves as spin–orbit coupling moves it in r²SCAN. Excitons and phonons are left out. On 23 heavy-atom crystals it missed measured gaps by 0.2 eV on average and 0.9 at worst, mostly too wide. Beyond those, CsF's was 0.8 too narrow. Copper's filled d levels make gaps about 1 eV too narrow, probably partly because our basis is incomplete. The DFT code calculates the quasiparticle levels, and r²SCAN's with and without the coupling. Our own scripts extrapolate the first in plane waves and k-points, interpolate them onto the crystal's denser bands, and add the coupling's effect.", "caveats": ["No parameter was fitted to measurement, but r²SCAN is G₀W₀'s usual start here because it came nearest to measured gaps in tests, which may have included this crystal."]}, "caution": "Some of these results are doubtful; see the notes after them.", "structure": {"cell": {"a": 5.773, "c": 9.91}, "sites": [["Zn", "2b", "1/3", "2/3", 0], ["Zn", "2b", "1/3", "2/3", 0.4318], ["Mo", "6c", 0.1454, 0.8546, 0.6982], ["O", "2a", 0, 0, 0.0554], ["O", "2b", "1/3", "2/3", 0.8039], ["O", "6c", 0.1669, 0.8331, 0.3146], ["O", "6c", 0.4882, 0.5118, 0.5831]], "relaxed_in": "r²SCAN+U (U = 2.7 eV on Mo)", "starting_structure": "a measured one from the Crystallography Open Database"}, "values": {"band_gap_by_G₀W₀_plus_r²SCAN's_shift_by_spin–orbit_coupling_in_eV": 2.9, "least_direct_gap_by_G₀W₀_plus_r²SCAN's_shift_by_spin–orbit_coupling_in_eV": 2.93, "excess_of_the_least_direct_gap_over_the_band_gap_by_G₀W₀_plus_r²SCAN's_shift_by_spin–orbit_coupling_in_eV": 0.03}, "notes_on_the_results": {"notes": ["G₀W₀ from r²SCAN, by the DFT code, on the structure that r²SCAN+U relaxed in the DFT code, with the screening's full dependence on frequency and without phonons. Each band edge is then moved as spin–orbit coupling moves it in r²SCAN.", "Band gap in G₀W₀, with spin–orbit coupling: 2.90 eV, indirect, from a point near k = (0.4, 0.2, 0) to M. At their nearest, the two edges' k-points lie 0.22 Å⁻¹ apart. The least direct gap is 2.93 eV, at M. Other k-points, in another valley or along a flat band, lie so near an edge in energy that whether the gap is direct is too close to tell. Taken at face value, the valence band is 0.01 eV lower at H than at a point near k = (0.4, 0.2, 0), and the conduction band is 0.02 eV higher at L than at M. Here k is in the reciprocal axes of the conventional cell. Without the coupling the band gap is 2.90 eV. The steps and the error that follow are of that gap.", "In r²SCAN, G₀W₀'s two edge states lie 1.91 eV apart. With bare exact exchange in place of r²SCAN's exchange and correlation they would lie 9.6 eV apart, so screening takes back 6.7 eV. The quasiparticles' weights Z are 0.76 at the top and 0.74 at the bottom.", "Convergence: 24 k-points, with the screening and the empty bands cut off at 100 eV, give an unconverged 2.88 eV. Extrapolating the mesh, from 8 and 24 points, changes that by −0.02 eV. Extrapolating the basis, by runs with harder PAW files and cutoffs of up to 260 eV on a coarser mesh, and by a remainder that is fitted to higher cutoffs in small cells, changes it by +0.04 eV. An edge lies between the mesh's points, where the correction is interpolated. The numerical error is about ±0.06 eV, mostly from the basis."], "on_the_method": {"caveats": ["An edge lies between the mesh's points, where the correction is interpolated. The numerical error is about ±0.06 eV, mostly from the basis."], "uncertainty_of_the_calculation": {"band gap": "0.06 eV"}}}, "run_times": {"this_calculation": ["G₀W₀@r²SCAN quasiparticle energies with their ground state, 4 runs (26 atoms): from 20 s (4 k-points, 764 bands, 100 eV screening cutoff) to 77 s (4 k-points, 1,507 bands, 165 eV screening cutoff) on 4 vCPUs (AMD EPYC), summing to 3.3 min.", "G₀W₀@r²SCAN quasiparticle energies with their ground state, 2 runs (26 atoms): 86 s (24 k-points, 764 bands, 100 eV screening cutoff) and 88 s (4 k-points, 2,853 bands, 260 eV screening cutoff) on 16 vCPUs.", "r²SCAN+U single point with band energies, 2 runs (26 atoms, 196 k-points): 35 s (bands at 4 k-points) and 49 s (bands at 3 k-points) on 4 vCPUs.", "r²SCAN single point, 2 runs (26 atoms): 19 s (48 k-points) and 20 s (196 k-points) on 4 vCPUs.", "r²SCAN single point with band energies (26 atoms, 48 k-points, bands at 50 k-points): 18 s on 16 vCPUs (AMD EPYC).", "r²SCAN single point with band energies, 2 runs (26 atoms, 48 k-points): 16 s (bands at 5 k-points) and 24 s (bands at 24 k-points) on 4 vCPUs.", "r²SCAN+SOC single point with band energies (26 atoms, 48 k-points, with a search for the band edges over many further k-points): 26 s on 16 vCPUs (Intel Xeon).", "Together these used 82 vCPU-minutes."]}}